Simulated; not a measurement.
{"formula": "Ti3Ta", "space_group": "Cmcm", "property": "orbital make-up of the electronic states", "method": {"name": "r²SCAN, with Löwdin's projections of the states", "program": "our DFT code", "known_error": "In our tests on 61 crystals, our DFT code and VASP agreed within 0.05 eV on a centre and 1 point on a share nine times in ten, but another choice of orbitals often changes a share by 10 to 60% of itself, and typically moves a centre by 0.1 eV, or by 0.3 for an early metal's d and 0.7 for a metal's p."}, "notes": ["Our DFT code projects the states on free atoms' orbitals, made orthogonal by Löwdin's method, and our own script averages over energy, so counts and shares are approximate.", "A shell's centre is the mean energy of the middle 80% of its filled states, over all its element's atoms, and its marks are the means around their 10% and 90% points. Its count includes its share of the bonds, so a formally empty shell has one too.", "Energies are from the Fermi level, and states are counted down to −17 eV. A shell may have gaps between its marks, so its centre is a mean and needn't be a level. Weight in a distant band can pull a mark far out, and the centre too.", "Densities of states are of both spins, and are converged to about 5%, except beside narrow peaks and in dips. Those at the Fermi level are averaged over about 0.1 eV, so beside a steep edge they take in its tail.", "The rest of the states lies in shells that aren't named, such as most elements' outer s, or in no orbital, as between the atoms. Most metals' empty p shells aren't projected on, so their neighbours' counts and shares take in part of that weight.", "These states are calculated without spin–orbit coupling, which would split Ta 5d."], "structure": {"cell": {"a": 5.634, "b": 10.514, "c": 4.722}, "sites": [["Ti", "4c", 0, 0.0667, 0.25], ["Ti", "8g", 0.2496, 0.3188, 0.25], ["Ta", "4c", 0, 0.5714, 0.25]], "relaxed_in": "r²SCAN", "starting_structure": "a calculated one from the Open Quantum Materials Database"}, "values": {"filled_shells": {"Ti 3d": {"electrons_per_atom": 2.9, "centre_eV": -1.37, "lower_mark_eV": -2.9, "upper_mark_eV": -0.3}, "Ta 5d": {"electrons_per_atom": 4.2, "centre_eV": -1.88, "lower_mark_eV": -3.2, "upper_mark_eV": -0.5}}, "states_at_the_fermi_level_per_eV_per_atom": 1.1, "mean_states_per_eV_per_atom_in_ranges_from_the_fermi_level": {"−1.5 to 0 eV": 1.27, "−0.3 to 0 eV": 1.2, "0 to 0.3 eV": 1.2, "0 to 1.5 eV": 1.47}, "shares_at_the_fermi_level_percent": {"Ti 3d": 72, "Ta 5d": 17, "the rest": 11}, "states_at_the_fermi_level_per_eV_per_atom_of_its_element": {"Ti 3d": 1.05, "Ta 5d": 0.75}}, "ground_state": {"method": "r²SCAN", "program": "our DFT code", "energy_above_hull_meV_per_atom": 86, "magnetic_order": "none"}, "notes_on_the_results": {"notes": ["Within 1.5 eV of the Fermi level the density of states, per eV and atom and averaged over about 0.1 eV, is highest (1.94) at +1.40 eV. Within 1.5 eV of the Fermi level it is lowest (0.92) at −0.45 eV."]}, "run_times": {"this_property": ["Our DFT code, r²SCAN single point with density of states (8 atoms, 392 k-points, 2,366-point k-mesh for the density of states): 25 s on 16 vCPUs (Intel Xeon)."]}}